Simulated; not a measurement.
{"formula": "Sr3PtIn", "space_group": "C2/m", "property": "Bader charges", "method": {"name": "r²SCAN, with Bader's analysis of the density", "program": "our DFT code", "known_error": "In our tests on over 100 crystals, our DFT code's and VASP's mean charges of an element differed by 0.01 e in the median, and by about 0.3 e at most, in perchlorates, where our DFT code's match a calculation with all the electrons."}, "notes": ["Sites are numbered by element in the order of the structure's list, and are given only where an element's atoms differ by 0.05 e or more.", "A Bader charge is not an oxidation state: in a salt it's usually smaller, and in an alloy it also counts how the atoms share the space.", "Our own script averages the atoms' charges, and gives any maximum of the density on a bond between two like atoms of a non-metal or metalloid to those atoms.", "Electrons between the atoms, as in an electride, count as an atom's unless the density has a maximum there.", "The values leave out spin–orbit coupling."], "values": {"mean_charges_e": {"Sr": 1.2, "Pt": -1.81, "In": -1.79}, "charges_of_unlike_sites_e": {"Sr1": 1.08, "Sr2": 1.21, "Sr3": 1.31}, "mean_basin_volumes_Å3": {"Sr": 25.7, "Pt": 40.6, "In": 59.7}}, "structure": {"cell": {"a": 16.665, "b": 4.678, "c": 10.799, "beta": 122.63}, "sites": [["Sr", "4i", 0.0988, 0, 0.4514], ["Sr", "4i", 0.3311, 0, 0.1875], ["Sr", "4i", 0.3612, 0, 0.7848], ["Pt", "4i", 0.2708, 0, 0.4204], ["In", "4i", 0.066, 0, 0.9314]], "relaxed_in": "r²SCAN", "starting_structure": "a calculated one from the Alexandria database"}, "ground_state": {"method": "r²SCAN", "program": "our DFT code", "energy_above_hull_meV_per_atom": 94, "magnetic_order": "none"}, "run_times": {"this_property": ["Our DFT code, r²SCAN single point with Bader charges (10 atoms, 288 k-points): 12 s on 16 vCPUs (AMD EPYC)."]}}